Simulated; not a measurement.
{"formula": "Sr12Ti8O27", "space_group": "P-1", "property": "refractive index and optical absorption", "method": {"name": "r²SCAN+U by independent particles, moved to HSE06's gap, without excitons, local fields, phonons or spin–orbit coupling", "program": "dft", "known_error": "We have no test on magnets, and in our tests on 54 other crystals with direct gaps over 1.2 eV, it missed the refractive index measured below the gap by 3% on average."}, "notes": ["HSE06 can hold up moments and open a false gap in a compound that is really a metal, as many with one d electron or a mixed valence are.", "The onsets share the error of HSE06's gap. In our tests on seven magnetic oxides of Ti or V, HSE06's gap was 0.9 to 2.2 eV wider than the measured one.", "The remaining notes are on the crystal's structure and ground state.", "r²SCAN+U can choose the wrong magnetic order, or give one to a crystal that really has none.", "A U can give moments to a compound with one d electron that really has none, as it does the metal SrVO₃, and VO₂, whose ions really pair."], "caution": "Some of these results are doubtful; see the notes after them.", "structure": {"cell": {"a": 7.874, "b": 8.79, "c": 10.513, "alpha": 94.76, "beta": 100.78, "gamma": 116.6}, "sites": [["Sr", "2i", 0.022, 0.3489, 0.3673], ["Sr", "2i", 0.1119, 0.7424, 0.9993], ["Sr", "2i", 0.2335, 0.163, 0.6321], ["Sr", "2i", 0.2522, 0.8357, 0.3612], ["Sr", "2i", 0.369, 0.2565, 0.9998], ["Sr", "2i", 0.4926, 0.6558, 0.6335], ["Ti", "2i", 0.0712, 0.0484, 0.1927], ["Ti", "2i", 0.1792, 0.4531, 0.8062], ["Ti", "2i", 0.3237, 0.5491, 0.1941], ["Ti", "2i", 0.4175, 0.9453, 0.7826], ["O", "1a", 0, 0, 0], ["O", "2i", 0.0567, 0.209, 0.8056], ["O", "2i", 0.072, 0.5481, 0.1933], ["O", "2i", 0.113, 0.4153, 0.6124], ["O", "2i", 0.1426, 0.0978, 0.3877], ["O", "2i", 0.1951, 0.955, 0.8203], ["O", "2i", 0.201, 0.3058, 0.1942], ["O", "2i", 0.2483, 0.4981, 0.0001], ["O", "2i", 0.3121, 0.7127, 0.8199], ["O", "2i", 0.3299, 0.0454, 0.1834], ["O", "2i", 0.348, 0.8999, 0.6042], ["O", "2i", 0.4017, 0.6068, 0.388], ["O", "2i", 0.4286, 0.4525, 0.8083], ["O", "2i", 0.4462, 0.8028, 0.1815]], "relaxed_in": "r²SCAN+U (U = 1.4 eV on Ti)", "starting_structure": "a guess, made by putting other elements into another crystal's structure, and relaxing or resizing it with learned potentials"}, "values": {"refractive_index_at_long_wavelengths": 2.61, "electronic_permittivity": 6.79, "refractive_index_at_589_nm": 1.79, "refractive_index_at_589_nm_by_polarisation": {"at 20° from b": 1.48, "at 46° from a": 1.64, "perpendicular to the ab plane": 2.18}, "birefringence_at_long_wavelengths": 0.899, "birefringence_at_589_nm": 0.697, "abbe_number": null, "onset_of_direct_absorption_at_1_per_μm_eV": 0.95, "onset_above_band_gap_eV": 0.22, "onset_of_direct_absorption_at_10_per_μm_eV": 0.99, "direct_absorption_at_589_nm_per_μm": 0.9, "efficiency_of_an_ideal_solar_cell_0.5_μm_thick_by_direct_absorption_percent": 16.8}, "ground_state": {"method": "r²SCAN+U", "program": "dft", "energy_above_hull_meV_per_atom": 7, "magnetic_order": "antiferromagnetic"}, "notes_on_the_results": {"notes": ["Every transition is moved up by 0.41 eV, which makes the least direct gap 0.74 eV, as in HSE06. That is also its band gap, to within 0.02 eV. The calculated cell, of 94 atoms, is nearly 8 copies of a smaller one, whose bands it folds together, so the least direct gap here may be an indirect gap of that smaller cell.", "The transition across r²SCAN+U's least direct gap is forbidden or nearly so: its Kane energy 2|p|²/m is under 0.01 eV. The first transition at that point whose mean Kane energy is 1 eV or more lies 0.27 eV higher.", "Some polarisation reaches 1 per μm at 0.94 eV, and each has done so by 3.98 eV. But they don't all reach it at once until 4.21 eV.", "Up to 8 eV, the mean ε₂, smoothed by 0.1 eV, has peaks of 8.8 at 1.1 eV and 5.3 at 5.4 eV.", "Light of 589 nm lies above the direct gap, so the index there is the real part of a complex one, which we haven't tested and which can change fast with the wavelength. The mean index rises by 0.4069 from 656 to 486 nm, for an Abbe number of 2.0, which doesn't count, since the crystal absorbs at or near those wavelengths.", "Sunlight (AM1.5G) offers 58.8 mA/cm² above the band gap of 0.73 eV, of which a film 500 nm thick on a mirror, with no reflection at its front, absorbs 41.0. With only the radiative loss of a perfect absorber with that gap, a film's efficiency would be 16.8%. That is as uncertain as the absorption near the edge.", "The shift exceeds the gap that it corrects, so the strength of the absorption near the edge is uncertain. Where that absorption is strong, the index is uncertain too, even at long wavelengths. In a magnet one shift for all transitions is crude, and those within an ion's own shell, which colour many such crystals, are missing.", "The remaining notes are on the crystal's structure and ground state.", "The lowest calculated mixture of competing phases rests on the fitted energy of Ti, with which that metal's compounds are usually off by 0.1 eV for each of its atoms, and seldom by over 0.3. Alloys and other metal-rich compounds of Ti are left out in r²SCAN+U, and one of them might lower the mixture."]}, "run_times": {"this_property": ["HSE06 single point with band energies, 2 runs (94 atoms, 4 k-points, bands at 2 k-points, spin-polarised): 1.9 to 4.5 min each on 32 vCPUs.", "PBEsol+U single point, 2 runs (94 atoms, 4 k-points, spin-polarised): 19 to 21 s each on 16 vCPUs (AMD EPYC).", "PBEsol+U search for the lowest filling of the orbitals (94 atoms, 4 k-points, spin-polarised, light settings): 7.8 min on 16 vCPUs (AMD EPYC).", "r²SCAN+U single point with independent-particle optics (94 atoms, 40 k-points, 20-point k-mesh for the optics, 849 bands, k·p interpolation between the k-points, spin-polarised): 14 min on 16 vCPUs (AMD EPYC).", "r²SCAN+U single point with independent-particle optics (94 atoms, 40 k-points, 1 k-point for the optics, 306 empty bands, spin-polarised): 6.0 min on 32 vCPUs (AMD EPYC).", "Together these used 13 vCPU-hours."]}}